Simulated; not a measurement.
{"formula": "Na3Tm2ScO6", "space_group": "C2/m", "property": "relaxed structure and formation energy", "method": {"name": "r²SCAN", "program": "our DFT code", "known_error": "On compounds of trivalent lanthanides with 4f in the core in our tests, it missed measured volumes by 1.5% and five formation enthalpies by 0.1 eV per atom on average. Its competing phases and elements may have used any of our builds. Put on one zero, their energies agreed within 0.13 meV per atom in nine of ten, but about one magnetic run in fifty ended in another state."}, "notes": ["A learned potential took the relaxation's first steps, and DFT finished it. No distortion of lower symmetry was looked for, except any that an order of spins or orbitals brings, so the crystal may be unstable against one.", "The hull is built from a list of measured and predicted phases of these elements, in the same method. Most of those were relaxed by a learned potential and then loosely by DFT, which in a few left the potential's cell as it was.", "A label such as Na1 counts that element's sites, in the structure's order.", "Our list of phases has no other structure of this formula, so none was compared.", "Tm is calculated as trivalent, with its 4f electrons held in the core, so their moment and levels are left out. Its PAW file is pslibrary's, regenerated with an added f projector that was set by agreement with VASP.", "Holding 4f in the core leaves false steps in formation energy from one lanthanide to the next. In our tests against measurement, and relative to La₂O₃, the sesquioxides in plain r²SCAN are bound too weakly by 0.4 eV for each Pr, 0.25 for Nd and 0.1 for Sm, and too strongly by up to 0.1 for Tb to Er and 0.2 for Tm. Gd's and Lu's, with 4f in the valence, are 0.15 and 0.2 too weak on that scale. The steps are smaller in alloys. The energy above the hull mostly cancels these steps. A frozen 4f shell overstates the lanthanides' contraction. In our r²SCAN tests against measured cells, insulators' volumes were typically 2% too large with Pr or Nd and 1 to 2% too small with Dy to Tm, against 0.5% too large with Y, La or Lu. Tm's empty 4f level may really lie below the conduction band, and narrow the gap.", "The gap in r²SCAN is usually too narrow, unless a real 4f level lies inside it."], "structure": {"cell": {"a": 5.672, "b": 9.83, "c": 5.766, "beta": 109.06}, "sites": [["Na", "2a", 0, 0, 0], ["Na", "4g", 0, 0.3376, 0], ["Tm", "4h", 0, 0.1668, 0.5], ["Sc", "2d", 0, 0.5, 0.5], ["O", "4i", 0.2461, 0, 0.707], ["O", "8j", 0.2306, 0.3386, 0.7086]], "relaxed_in": "r²SCAN", "before_relaxation": {"source": "a calculated one from the Alexandria database", "space_group": "C2/m", "cell": {"a": 5.725, "b": 9.92, "c": 5.854, "beta": 108.96}, "sites": [["Na", "2a", 0, 0, 0], ["Na", "4g", 0, 0.3378, 0], ["Tm", "4h", 0, 0.1668, 0.5], ["Sc", "2d", 0, 0.5, 0.5], ["O", "4i", 0.2455, 0, 0.7056], ["O", "8j", 0.2302, 0.3385, 0.7071]]}}, "values": {"formation_energy_eV_per_atom": -3.13, "energy_above_hull_meV_per_atom": 10, "band_gap_eV": 4.99, "gap_is_direct": false, "least_direct_gap_eV": 5.11, "density_g_per_cm3": 5.99, "volume_Å3_per_atom": 12.66, "magnetic_order_without_4f_moments": "none", "dimensions_of_bonding": 3, "is_polar": false, "nearest_neighbours_Å": {"Sc–O": 2.15, "Tm–O": 2.23, "Na–O": 2.43}, "neighbours": {"Na1": "6 O (4 at 2.45 and 2 at 2.52 Å) [NaO₆ octahedron, angles 81 to 99°]", "Na2": "6 O (2 at 2.43, 2 at 2.44 and 2 at 2.55 Å) [NaO₆ octahedron, angles 81 to 98°]", "Tm": "6 O at 2.23 Å [TmO₆ octahedron, angles 81 to 97°]", "Sc": "6 O (2 at 2.15 and 4 at 2.16 Å) [ScO₆ octahedron, angles 85 to 95°]", "O1": "1 Sc at 2.15 Å, 2 Tm at 2.23 Å and 3 Na (2 at 2.43 and 1 at 2.52 Å)", "O2": "1 Sc at 2.16 Å, 2 Tm at 2.23 Å and 3 Na (1 at 2.44, 1 at 2.45 and 1 at 2.55 Å)"}, "shortest_distances_of_other_pairs_Å": {"Na–Na": 3.19, "Tm–Tm": 3.27, "Tm–Sc": 3.28, "Na–Sc": 3.3, "Na–Tm": 3.32}, "lowest_mixture_of_other_formulas": [{"formula": "NaTmO2", "space_group": "C2/c", "share_of_atoms": 0.667, "formation_energy_eV_per_atom": -3.152, "structure_is_from": "the Materials Project"}, {"formula": "NaScO2", "space_group": "R-3m", "share_of_atoms": 0.333, "formation_energy_eV_per_atom": -3.114, "structure_is_from": "the Materials Project"}], "energy_above_that_mixture_meV_per_atom": 10}, "notes_on_the_results": {"notes": ["Through its 6 O, each Na shares edges with 6 Na, 4 Tm and 2 Sc, and corners with 4 Tm and 2 Sc. Through its 6 O, Tm shares edges with 6 Na, 3 Tm and 3 Sc, and corners with 6 Na. Through its 6 O, Sc shares edges with 6 Na and 6 Tm, and corners with 6 Na.", "The formation energy is relative to bcc Na, hcp Tm (taken without spin, though weak 5d moments would lower that metal by about 25 meV per atom in r²SCAN with 4f frozen), hcp Sc (ferromagnetic in r²SCAN, unlike the real metal; the moments lower that metal by about 40 meV per Sc atom) and O₂ molecules.", "No moments survive from a start with parallel spins.", "The band gap is indirect, from Γ to the zone-boundary point k = (0, 1, 0). The least direct gap lies at a point near k = (0, 0.89, 0). Here k is in the reciprocal axes of the conventional cell."]}, "run_times": {"relaxation_and_ground_state": ["The learned potential PET-OMat, first guess at the structure, which DFT may not use (12 atoms): 11 s on 4 vCPUs (AMD EPYC).", "Our DFT code, r²SCAN single point, 2 runs (12 atoms): 17 s (4×4×4 k-mesh, spin-polarised) and 35 s (294 k-points) on 4 vCPUs (Intel Xeon).", "Our DFT code, r²SCAN relaxation (12 atoms, 4×4×4 k-mesh, 5 steps): 19 s on 4 vCPUs (Intel Xeon).", "Our DFT code, r²SCAN single point with band energies (12 atoms, 4×4×4 k-mesh, bands at 130 k-points): 8 s on 16 vCPUs (Intel Xeon).", "Our DFT code, r²SCAN single point with band energies, 2 runs (12 atoms, 4×4×4 k-mesh): 11 s (bands at 9 k-points) and 19 s (bands at 24 k-points) on 4 vCPUs (Intel Xeon).", "Together these used 9.6 vCPU-minutes."]}}